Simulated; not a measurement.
{"reaction": "La(tBu)Cl2 → LaCl2 + tBu", "what": "Loss of tBu from (tert-butyl)dichlorolanthanum as a radical, in the gas", "ligands": {"tBu": "tert-butyl"}, "about": "Each species is calculated as one uncharged molecule in vacuum, in its lowest form found, whatever its form in a real solid, liquid or vapour. Molecules are chosen to fill series, and some have never been made.", "series": ["Loss of tBu from M(tBu)Cl2 as a radical, in the gas", "Loss of X from LaCl2X as a radical, in the gas", "Loss of tBu from La(tBu)Z2 as a radical, in the gas"], "method": {"program": "The DFT code, in Gaussian basis sets, with all electrons and scalar relativity (X2C).", "structures": "Shapes, conformers and spins were searched with the learned potential OrbMol-v2. The lowest few of each spin were then relaxed in PBE0-D3(BJ), which also gave the harmonic vibrations. That used x2c-TZVPPall on C and H, and the energies' basis on other atoms.", "energies": "Single points on those structures, each with a search for lower electronic states, in x2c-TZVPPall (quadruple zeta from K on) with added diffuse functions, and with no counterpoise correction. Open shells are unrestricted, and so is a singlet where that lowers it. Each species has the spin that is lowest in ωB97M-V, which is the main method. ωB97M(2) is a double hybrid. Its second-order term can fail badly for a partly filled d shell, above all in the first row.", "CCSD(T)": "On restricted Hartree–Fock orbitals, in x2c-TZVPPall, plus MP2's change on going to x2c-QZVPPall with added diffuse functions. Hf to Hg instead have cc-pwCVTZ-PP and cc-pwCVQZ-PP, with core potentials. The valence is correlated, with any shells just under it, and the rest is frozen. It isn't extrapolated to a complete basis.", "thermal_terms": "An ideal gas at 1 bar, of rigid rotors with PBE0-D3(BJ)'s unscaled harmonic vibrations. The entropy of modes under about 100 cm⁻¹ is damped by Grimme's formula. Only one conformer counts, so entropies and free energies of floppy molecules are rough. All the methods share these terms, and the spin–orbit shift.", "charges_and_bond_orders": "Intrinsic charges and spin populations come from the DFT code's own form of intrinsic atomic orbitals, and bond orders are Wiberg–Mayer indices in similar orbitals.", "spin_orbit_coupling": "Its shift is that of self-consistent two-component PBE0, in a triple-zeta basis with spin–orbit core potentials on heavy atoms. A light degenerate radical has its first-order lowering instead, and a free F, Cl or Br atom has its hydride's shift plus that lowering (an atom's from the DFT code's built-in PBE atom)."}, "check_against_measurements": "This reaction counts as unchecked, as the check had too few cases like it. On 30 measured transition metals' bond enthalpies (nearly all to F, Cl or methyl, and none of them to Zr or Hf), ωB97M-V is off by a mean of 18 kJ/mol (4.8%), and passes the marks that were set beforehand.", "check_of_the_search": "Of 139 random reactions that were searched again, with 2.5 times the effort and other random starts, 0 of 263 species and 2 of 32 saddles came out over 4 kJ/mol lower. The largest fall in a barrier was 41 kJ/mol (13%). The reaction enthalpies moved by a mean of 0.1 kJ/mol (0.04%). That leaves out 1 whose repeat hadn't ended.", "products_less_reactants": {"enthalpy_at_298_K_kJ_per_mol": {"ωB97M-V": 255.4, "PBE0-D3(BJ)": 236.9, "r²SCAN-D4": 226.7, "ωB97M(2)": 248.7, "CCSD(T)": 249.8}, "agreement": "The 5 values agree on its sign. They span 29 kJ/mol, or 11% of ωB97M-V's.", "its_parts_kJ_per_mol": {"ωB97M-V electronic energy": 260.1, "spin–orbit shift": 0.0, "PBE0-D3(BJ) zero-point energy": -4.7, "heating to 298 K": 0.0}, "PBE0-D3(BJ)_entropy_at_298_K_J_per_mol_K": 177, "ωB97M-V_Gibbs_energy_at_1_bar_kJ_per_mol": {"298 K": 203, "500 K": 165, "700 K": 128}, "D3(BJ)_dispersion's_part_of_PBE0's_value_kJ_per_mol": 14.7}, "the_broken_bond_in_PBE0-D3(BJ)": {"ligand": "tBu", "distances_Å": {"La–C": 2.388}, "bond_order": 0.8, "relaxed_force_constant_N_per_m": 148, "ligand's_intrinsic_charge_e": -0.22, "ligand's_Bader_charge_e": -0.48, "electronic_energy_to_part_the_unrelaxed_fragments_kJ_per_mol": 269, "their_relaxation_afterwards_kJ_per_mol": {"the rest": -4, "the ligand": -26}}, "ceilings_on_the_rate": {"method": "A rough ceiling, as no path was searched: the equilibrium constant, times the rate at which the two products would rejoin if every collision of hard spheres 5 Å across did so, and at most kT/h. A barrier to rejoining, a change of spin or the need to line up makes the real rate lower, perhaps by powers of ten. It's the forward rate alone, in the high-pressure limit, so a small molecule at a reactor's pressure can be far slower, and a surface far faster. The rates aren't checked against measurements, and an error of 10 kJ/mol changes one 8-fold at 300 °C. The methods share their entropies, whose error can be tenfold too, and isn't in the spread.", "200 °C": {"log10_of_the_rate_per_s": {"ωB97M-V": -9.0, "PBE0-D3(BJ)": -7.0, "r²SCAN-D4": -5.8, "ωB97M(2)": -8.3, "CCSD(T)": -8.4}, "spread_across_methods_in_powers_of_ten": 3.2, "in_ωB97M-V": {"set_by": "the products' parting", "ΔH_kJ_per_mol": 253, "log10_of_the_prefactor_of_exp(−ΔH/RT)_per_s": 18.9}}, "300 °C": {"log10_of_the_rate_per_s": {"ωB97M-V": -4.1, "PBE0-D3(BJ)": -2.4, "r²SCAN-D4": -1.5, "ωB97M(2)": -3.5, "CCSD(T)": -3.6}, "spread_across_methods_in_powers_of_ten": 2.6, "in_ωB97M-V": {"set_by": "the products' parting", "ΔH_kJ_per_mol": 252, "log10_of_the_prefactor_of_exp(−ΔH/RT)_per_s": 18.8}}, "400 °C": {"log10_of_the_rate_per_s": {"ωB97M-V": -0.6, "PBE0-D3(BJ)": 0.8, "r²SCAN-D4": 1.6, "ωB97M(2)": -0.1, "CCSD(T)": -0.2}, "spread_across_methods_in_powers_of_ten": 2.2, "in_ωB97M-V": {"set_by": "the products' parting", "ΔH_kJ_per_mol": 250, "log10_of_the_prefactor_of_exp(−ΔH/RT)_per_s": 18.8}}}, "species": [{"species": "La(tBu)Cl2", "name": "(tert-butyl)dichlorolanthanum", "formula": "C4H9Cl2La", "spin": "singlet", "starts_relaxed": {"by the learned potential": 24, "by DFT, until clearly higher": 1}, "in_PBE0-D3(BJ)": {"bonds_to_the_centre": [{"ligand": "tBu", "count": 1, "distances_Å": {"La–C": 2.388}, "bond_order": 0.8, "relaxed_force_constant_N_per_m": 148, "ligand's_intrinsic_charge_e": -0.22}, {"ligand": "Cl", "count": 2, "distances_Å": {"La–Cl": 2.607}, "bond_order": 0.96, "relaxed_force_constant_N_per_m": 144, "ligand's_intrinsic_charge_e": -0.43}], "angles_degrees": {"C–La–Cl": [109, 110], "Cl–La–Cl": [120]}, "centre's_charge_e": {"intrinsic": 1.08, "Bader": 1.95}, "dipole_moment_D": 5.15, "highest_filled_level_eV": -6.03, "orbital_gap_eV": 4.05, "zero_point_energy_kJ_per_mol": 314.9, "entropy_at_298_K_J_per_mol_K": 454, "strongest_harmonic_infrared_bands_[cm⁻¹,km/mol]": [[297, 56], [307, 133], [2847, 140], [2978, 94], [3003, 152]], "atoms_Å": "La 0.000 0.000 0.000; C 0.996 0.494 -2.708; C 1.785 0.683 -1.432; C 2.632 -0.538 -1.152; C 2.549 1.984 -1.372; H 0.447 1.394 -2.993; H 0.239 -0.321 -2.633; H 1.614 0.183 -3.561; H 2.024 -1.447 -0.934; H 3.290 -0.398 -0.292; H 3.246 -0.849 -2.008; H 3.050 2.109 -0.408; H 1.887 2.842 -1.513; H 3.328 2.051 -2.147; Cl -2.090 1.495 -0.436; Cl 0.908 -0.331 2.420"}}, {"species": "LaCl2", "name": "lanthanum dichloride", "formula": "Cl2La", "spin": "doublet", "⟨S²⟩_in_ωB97M-V": 0.751, "starts_relaxed": {"by the learned potential": 8, "by DFT, until clearly higher": 3}, "in_PBE0-D3(BJ)": {"bonds_to_the_centre": [{"ligand": "Cl", "count": 2, "distances_Å": {"La–Cl": 2.543}, "bond_order": 1.11, "relaxed_force_constant_N_per_m": 169, "ligand's_intrinsic_charge_e": -0.36}], "angles_degrees": {"Cl–La–Cl": [116]}, "centre's_charge_e": {"intrinsic": 0.72, "Bader": 1.41}, "centre's_intrinsic_spin_population": 1.02, "dipole_moment_D": 4.86, "highest_filled_level_eV": -4.35, "orbital_gap_eV": 2.19, "zero_point_energy_kJ_per_mol": 4.2, "entropy_at_298_K_J_per_mol_K": 317, "strongest_harmonic_infrared_bands_[cm⁻¹,km/mol]": [[323, 160]], "atoms_Å": "La 0.000 0.000 0.000; Cl -2.368 -0.686 0.623; Cl 1.252 -1.591 -1.539"}}, {"species": "tBu", "name": "tert-butyl radical", "formula": "C4H9", "smiles": "C[C](C)C", "spin": "doublet", "⟨S²⟩_in_ωB97M-V": 0.754}], "run_times": ["search over shapes, conformers and spins, with the learned potential OrbMol-v2, 3 runs (3 to 16 atoms): 9 to 75 s each on 4 vCPUs (AMD EPYC).", "PBE0-D3(BJ) relaxations and vibrations, in the DFT code (16 atoms): 254 s on 8 vCPUs (AMD EPYC).", "single points in four functionals, with PBE0's charges and bond orders, in the DFT code (16 atoms): 235 s on 8 vCPUs (AMD EPYC).", "PBE0-D3(BJ) relaxations and vibrations, in the DFT code, 2 runs (3 to 13 atoms): 42 to 355 s each on 4 vCPUs (AMD EPYC).", "single points in four functionals, with PBE0's charges and bond orders, in the DFT code, 2 runs (3 to 13 atoms): 39 to 116 s each on 4 vCPUs (AMD EPYC).", "PBE0 single points without and with spin–orbit coupling, in the DFT code (16 atoms): 20 s on 8 vCPUs (AMD EPYC).", "CCSD(T) in a triple-zeta basis, and MP2 in a quadruple-zeta one, in the DFT code (16 atoms): 574 s on 16 vCPUs (AMD EPYC).", "PBE0 single points without and with spin–orbit coupling, in the DFT code, 2 runs (3 to 13 atoms): 23 to 26 s each on 4 vCPUs (AMD EPYC).", "CCSD(T) in a triple-zeta basis, and MP2 in a quadruple-zeta one, in the DFT code, 2 runs (3 to 13 atoms): 83 to 99 s each on 8 vCPUs (AMD EPYC).", "PBE0-D3(BJ) single points of the two unrelaxed fragments, in the DFT code (3 atoms): 25 s on 4 vCPUs (AMD EPYC)."]}